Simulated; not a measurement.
{"material": "CuZn(110) on Si₃N₄(0001) (β-silicon nitride structure)", "family": "metal films on covalent crystals", "design": {"metal": "CuZn(110)", "substrate": "Si3N4(0001)"}, "interface": "CuZn(110) on Si₃N₄(0001) (β-silicon nitride structure)", "metal_structure": "caesium chloride", "model": "A clean film on a clean face, at 0 K. It is strained to a common cell with at least six of its atoms to a layer, and never to a smaller one or a multiple of that, even where the two lattices match, so it usually meets the face at many different sites. The work of adhesion is the work to part them, or twice the metal's surface energy if that is less. The contact angle follows from it by the Young–Dupré equation.", "method": "r²SCAN+rVV10 with PAW at 450 eV, in the DFT code. The learned potential PET-MAD searched for the face's reconstruction and the film's placing, and DFT relaxed the lowest that it found, with the ceramic's lower half held and the film's outer layers rigid. There is no dipole correction. Each material's crystal and surface energy, and an insulator's band edges, were calculated once beforehand, and aren't among this design's timed runs.", "check_against_measurements": {"summary": "This method failed its check. The work of adhesion was compared with published wetting, mostly read at second hand. Nearly all is of liquid drops, whose works were divided by 0.78, the median ratio of the liquids' measured tensions to the calculated surface energies. On 27 pairs, changes were 0.65 J/m² off, where 0.45 was allowed and predicting none gives 0.61, and the values were 0.7 J/m² too high on average, perhaps because the measured faces were oxidised. Changes of metal on one crystal were 0.44 off, against 0.70, and changes of crystal 0.92, against 0.36. The angle was not scored, and the height and the barrier are unchecked. Only six of the listed crystals were compared, and no film of Sb, Bi or a compound.", "properties": {}}, "warnings": ["To fit the cell, the film is strained by over 7% in one direction, far more than a thick film would hold. The work to part is that strained film's, while the metal's surface energy, which sets the contact angle and caps the work of adhesion, is the unstrained one.", "The film is perfectly ordered, and none of its elements is let gather at a face. Its contact angle is only formal."], "caution": "Some of these results are doubtful; see the notes after them.", "work_of_adhesion_J_per_m2": 1.65, "work_to_part_J_per_m2": 1.65, "work_to_part_before_sides_relax_J_per_m2": 3.24, "work_to_part_by_PET_MAD_J_per_m2": 1.59, "given_back_as_sides_relax_J_per_m2": {"film": 0.38, "ceramic": 1.21}, "contact_angle_degrees": 89, "metal_surface_energy_J_per_m2": 1.61, "ceramic_surface_energy_mean_of_both_faces_J_per_m2": 3.14, "first_layer_above_highest_ceramic_atom_angstrom": 1.62, "first_layer_to_nearest_ceramic_atom": {"Cu–Si": {"least_angstrom": 2.35, "mean_angstrom": 2.97, "film_atoms": 13, "film_atoms_near_the_least": 5, "near_means_within_angstrom": 0.35}, "Cu–N": {"least_angstrom": 2.05, "mean_angstrom": 2.94, "film_atoms": 13, "film_atoms_near_the_least": 2, "near_means_within_angstrom": 0.35}, "Zn–Si": {"least_angstrom": 2.41, "mean_angstrom": 2.88, "film_atoms": 13, "film_atoms_near_the_least": 6, "near_means_within_angstrom": 0.35}, "Zn–N": {"least_angstrom": 1.96, "mean_angstrom": 2.32, "film_atoms": 13, "film_atoms_near_the_least": 9, "near_means_within_angstrom": 0.35}}, "in_the_top_angstrom_of_a_cell_of_the_bare_face": "4 N and 3 Si", "area_angstrom2": 149.9, "film_principal_strains": [0.0724, -0.1], "angle_as_laid_between_film_shortest_in_plane_bond_and_face_shortest_repeat_degrees": 17.0, "k_mesh": [4, 2, 1], "electron_barrier_with_HSE06_edges_eV": 3.71, "ceramic_HSE06_gap_on_its_mesh_eV": 5.77, "barrier_range_over_the_middle_atoms_eV": 0.9, "barrier_definition": "The bulk's HSE06 conduction edge, lined up on the electrostatic potential at the slab's middle atoms, less the slab's r²SCAN+rVV10 Fermi level. The range is the span of those atoms' line-ups. That span is between single sites of a thin, relaxed slab, and isn't the mean's error. In 173 test designs the innermost atoms alone moved the mean by at most about 0.25 eV.", "bulk_HSE06_and_r2SCAN_edges_seconds_on_16_CPUs": 40, "crystals": ["CuZn is indexed in Pm-3m, with a = 2.906 Å, as DFT relaxed it. It started from the Crystallography Open Database's entry 9008814, which PET-MAD relaxed first."], "structure_relaxed_by_PET_MAD": {"cell_angstrom": [[7.595, 0.0, 0.0], [3.798, 19.733, 0.0], [0.0, 0.0, 27.53]], "elements": ["Si", "Si", "Si", "Si", "Si", "Si", "Si", "Si", "Si", "N", "N", "N", "N", "N", "N", "N", "N", "N", "N", "N", "N", "Si", "Si", "Si", "Si", "Si", "Si", "Si", "Si", "Si", "N", "N", "N", "N", "N", "N", "N", "N", "N", "N", "N", "N", "Si", "Si", "Si", "Si", "Si", "Si", "Si", "Si", "Si", "N", "N", "N", "N", "N", "N", "N", "N", "N", "N", "N", "N", "Si", "Si", "Si", "Si", "Si", "Si", "Si", "Si", "Si", "N", "N", "N", "N", "N", "N", "N", "N", "N", "N", "N", "N", "Si", "Si", "Si", "Si", "Si", "Si", "Si", "Si", "Si", "N", "N", "N", "N", "N", "N", "N", "N", "N", "N", "N", "N", "Si", "Si", "Si", "Si", "Si", "Si", "Si", "Si", "Si", "N", "N", "N", "N", "N", "N", "N", "N", "N", "N", "N", "N", "Zn", "Zn", "Zn", "Zn", "Zn", "Zn", "Zn", "Zn", "Zn", "Zn", "Zn", "Zn", "Zn", "Cu", "Cu", "Cu", "Cu", "Cu", "Cu", "Cu", "Cu", "Cu", "Cu", "Cu", "Cu", "Cu", "Zn", "Zn", "Zn", "Zn", "Zn", "Zn", "Zn", "Zn", "Zn", "Zn", "Zn", "Zn", "Zn", "Cu", "Cu", "Cu", "Cu", "Cu", "Cu", "Cu", "Cu", "Cu", "Cu", "Cu", "Cu", "Cu", "Zn", "Zn", "Zn", "Zn", "Zn", "Zn", "Zn", "Zn", "Zn", "Zn", "Zn", "Zn", "Zn", "Cu", "Cu", "Cu", "Cu", "Cu", "Cu", "Cu", "Cu", "Cu", "Cu", "Cu", "Cu", "Cu", "Zn", "Zn", "Zn", "Zn", "Zn", "Zn", "Zn", "Zn", "Zn", "Zn", "Zn", "Zn", "Zn", "Cu", "Cu", "Cu", "Cu", "Cu", "Cu", "Cu", "Cu", "Cu", "Cu", "Cu", "Cu", "Cu"], "positions_angstrom": [[5.374, 4.94, 6.086], [9.172, 11.517, 6.086], [5.374, 18.095, 6.086], [7.376, 2.885, 6.134], [3.579, 9.463, 6.134], [7.376, 16.04, 6.134], [3.218, 6.413, 6.392], [7.016, 12.99, 6.392], [10.813, 19.568, 6.392], [1.299, 0.071, 6.286], [5.097, 6.649, 6.286], [8.894, 13.226, 6.286], [6.45, 1.471, 6.015], [2.652, 8.049, 6.015], [6.45, 14.626, 6.015], [3.501, 4.756, 5.941], [7.298, 11.334, 5.941], [3.501, 17.911, 5.941], [6.804, 4.268, 5.5], [3.006, 10.845, 5.5], [6.804, 17.423, 5.5], [5.332, 1.457, 7.413], [9.129, 8.035, 7.413], [5.332, 14.612, 7.413], [3.554, 3.791, 7.425], [7.352, 10.368, 7.425], [3.554, 16.946, 7.425], [2.172, 1.129, 7.339], [5.97, 7.707, 7.339], [9.767, 14.284, 7.339], [1.731, 6.329, 7.454], [5.529, 12.906, 7.454], [9.326, 19.484, 7.454], [5.205, 4.229, 7.655], [9.003, 10.807, 7.655], [5.205, 17.384, 7.655], [1.021, 2.484, 7.339], [4.819, 9.061, 7.339], [8.616, 15.638, 7.339], [3.681, 2.038, 7.194], [7.478, 8.616, 7.194], [3.681, 15.193, 7.194], [6.004, 5.059, 8.875], [9.802, 11.636, 8.875], [6.004, 18.214, 8.875], [7.807, 2.671, 8.875], [4.01, 9.248, 8.875], [7.807, 15.826, 8.875], [1.379, 5.426, 8.875], [5.176, 12.003, 8.875], [8.974, 18.581, 8.875], [2.391, 0.204, 8.875], [6.189, 6.781, 8.875], [9.986, 13.359, 8.875], [6.223, 1.969, 8.875], [2.426, 8.546, 8.875], [6.223, 15.124, 8.875], [2.779, 4.405, 8.875], [6.576, 10.982, 8.875], [10.374, 17.56, 8.875], [7.595, 4.385, 8.875], [3.798, 10.962, 8.875], [7.595, 17.54, 8.875], [5.338, 1.478, 10.241], [1.561, 8.063, 10.257], [5.356, 14.65, 10.264], [3.616, 3.91, 10.35], [7.436, 10.492, 10.351], [3.63, 17.065, 10.351], [2.416, 1.184, 10.349], [6.231, 7.767, 10.346], [10.022, 14.343, 10.335], [1.426, 6.324, 10.372], [5.265, 12.906, 10.379], [9.032, 19.48, 10.364], [5.189, 4.684, 10.381], [9.005, 11.252, 10.388], [5.188, 17.851, 10.383], [1.031, 2.218, 10.311], [4.844, 8.791, 10.316], [8.624, 15.357, 10.314], [3.786, 2.191, 10.236], [7.605, 8.773, 10.245], [3.798, 15.345, 10.226], [5.992, 5.198, 11.813], [2.293, 11.73, 11.793], [6.05, 18.323, 11.802], [7.724, 2.699, 11.689], [3.978, 9.302, 11.717], [7.748, 15.867, 11.717], [1.515, 5.442, 11.888], [5.335, 11.992, 11.881], [9.114, 18.563, 11.869], [2.35, 0.333, 11.845], [6.192, 6.922, 11.846], [10.003, 13.461, 11.813], [6.122, 2.197, 11.512], [2.38, 8.76, 11.527], [6.114, 15.393, 11.547], [2.792, 4.227, 11.872], [6.672, 10.818, 11.908], [10.432, 17.374, 11.888], [7.62, 4.429, 12.092], [3.88, 11.007, 11.973], [7.643, 17.588, 11.982], [5.945, 1.531, 13.061], [2.208, 8.104, 13.072], [6.0, 14.723, 13.103], [3.734, 4.039, 13.43], [7.647, 10.543, 13.452], [3.761, 17.109, 13.462], [1.411, 0.502, 13.355], [5.23, 7.015, 13.377], [9.054, 13.592, 13.303], [1.658, 6.517, 13.2], [5.458, 13.091, 13.211], [9.295, 19.652, 13.157], [4.926, 5.288, 13.175], [8.923, 11.767, 13.28], [5.024, 18.368, 13.253], [7.813, 1.785, 13.197], [4.048, 8.371, 13.266], [7.837, 14.831, 13.159], [4.748, 2.581, 13.793], [8.593, 9.079, 13.854], [4.733, 15.657, 13.878], [13.141, 3.241, 15.551], [8.052, 3.996, 14.275], [11.78, 5.648, 15.954], [9.193, 9.293, 15.773], [15.274, 7.214, 14.319], [11.942, 9.626, 15.056], [9.382, 14.048, 15.702], [13.831, 12.144, 14.785], [11.481, 13.847, 14.495], [9.556, 18.579, 14.792], [15.317, 16.586, 15.793], [13.624, 18.346, 15.026], [11.232, 1.28, 14.86], [6.498, 0.946, 16.047], [9.092, 0.97, 15.814], [10.206, 3.743, 15.5], [9.255, 5.96, 15.929], [14.397, 5.376, 15.953], [13.325, 7.544, 15.627], [10.075, 11.607, 15.129], [14.254, 10.024, 15.845], [12.064, 12.062, 16.402], [10.235, 16.541, 15.737], [14.513, 14.282, 16.031], [12.749, 16.077, 15.858], [15.379, 19.102, 16.366], [7.798, 1.153, 18.029], [9.935, 2.798, 17.777], [13.144, 3.897, 17.947], [10.382, 7.568, 17.681], [8.11, 5.437, 18.038], [13.046, 8.667, 17.757], [10.013, 12.246, 17.743], [8.348, 10.058, 17.971], [13.559, 13.257, 18.002], [11.267, 16.634, 17.978], [16.29, 14.545, 17.979], [13.646, 17.894, 17.75], [17.1, 19.298, 17.929], [12.148, 1.735, 17.308], [7.831, 3.192, 16.544], [10.591, 5.099, 17.991], [7.745, 7.7, 17.065], [13.195, 6.318, 17.97], [10.933, 10.006, 17.334], [15.42, 12.119, 16.622], [13.485, 10.934, 18.068], [11.377, 14.327, 17.269], [16.295, 17.039, 18.001], [13.817, 15.581, 18.015], [11.569, 18.617, 16.5], [10.234, 0.443, 18.097], [14.195, 2.649, 19.975], [9.229, 4.167, 19.975], [11.858, 5.685, 19.975], [9.521, 8.72, 19.975], [14.487, 7.202, 19.975], [12.15, 10.238, 19.975], [9.813, 13.274, 19.975], [14.779, 11.756, 19.975], [12.442, 14.792, 19.975], [10.105, 17.828, 19.975], [15.071, 16.31, 19.975], [12.734, 19.346, 19.975], [11.566, 1.131, 19.975], [6.453, 0.372, 19.975], [9.082, 1.89, 19.975], [11.712, 3.408, 19.975], [9.375, 6.444, 19.975], [14.341, 4.926, 19.975], [12.004, 7.961, 19.975], [9.667, 10.997, 19.975], [14.633, 9.479, 19.975], [12.296, 12.515, 19.975], [9.959, 15.551, 19.975], [14.925, 14.033, 19.975], [12.588, 17.069, 19.975], [15.217, 18.587, 19.975], [7.768, 1.131, 22.03], [10.397, 2.649, 22.03], [13.026, 4.167, 22.03], [10.689, 7.202, 22.03], [8.06, 5.685, 22.03], [13.318, 8.72, 22.03], [10.981, 11.756, 22.03], [8.352, 10.238, 22.03], [13.61, 13.274, 22.03], [11.273, 16.31, 22.03], [16.239, 14.792, 22.03], [13.902, 17.828, 22.03], [16.532, 19.346, 22.03], [12.88, 1.89, 22.03], [7.914, 3.408, 22.03], [10.543, 4.926, 22.03], [8.206, 7.961, 22.03], [13.172, 6.444, 22.03], [10.835, 9.479, 22.03], [16.093, 12.515, 22.03], [13.464, 10.997, 22.03], [11.127, 14.033, 22.03], [16.385, 17.069, 22.03], [13.756, 15.551, 22.03], [11.419, 18.587, 22.03], [10.251, 0.372, 22.03]]}, "structure_relaxed_by_DFT": {"cell_angstrom": [[7.595, 0.0, 0.0], [3.798, 19.733, 0.0], [0.0, 0.0, 27.53]], "elements": ["Si", "Si", "Si", "Si", "Si", "Si", "Si", "Si", "Si", "N", "N", "N", "N", "N", "N", "N", "N", "N", "N", "N", "N", "Si", "Si", "Si", "Si", "Si", "Si", "Si", "Si", "Si", "N", "N", "N", "N", "N", "N", "N", "N", "N", "N", "N", "N", "Si", "Si", "Si", "Si", "Si", "Si", "Si", "Si", "Si", "N", "N", "N", "N", "N", "N", "N", "N", "N", "N", "N", "N", "Si", "Si", "Si", "Si", "Si", "Si", "Si", "Si", "Si", "N", "N", "N", "N", "N", "N", "N", "N", "N", "N", "N", "N", "Si", "Si", "Si", "Si", "Si", "Si", "Si", "Si", "Si", "N", "N", "N", "N", "N", "N", "N", "N", "N", "N", "N", "N", "Si", "Si", "Si", "Si", "Si", "Si", "Si", "Si", "Si", "N", "N", "N", "N", "N", "N", "N", "N", "N", "N", "N", "N", "Zn", "Zn", "Zn", "Zn", "Zn", "Zn", "Zn", "Zn", "Zn", "Zn", "Zn", "Zn", "Zn", "Cu", "Cu", "Cu", "Cu", "Cu", "Cu", "Cu", "Cu", "Cu", "Cu", "Cu", "Cu", "Cu", "Zn", "Zn", "Zn", "Zn", "Zn", "Zn", "Zn", "Zn", "Zn", "Zn", "Zn", "Zn", "Zn", "Cu", "Cu", "Cu", "Cu", "Cu", "Cu", "Cu", "Cu", "Cu", "Cu", "Cu", "Cu", "Cu", "Zn", "Zn", "Zn", "Zn", "Zn", "Zn", "Zn", "Zn", "Zn", "Zn", "Zn", "Zn", "Zn", "Cu", "Cu", "Cu", "Cu", "Cu", "Cu", "Cu", "Cu", "Cu", "Cu", "Cu", "Cu", "Cu", "Zn", "Zn", "Zn", "Zn", "Zn", "Zn", "Zn", "Zn", "Zn", "Zn", "Zn", "Zn", "Zn", "Cu", "Cu", "Cu", "Cu", "Cu", "Cu", "Cu", "Cu", "Cu", "Cu", "Cu", "Cu", "Cu"], "positions_angstrom": [[5.374, 4.94, 6.086], [9.172, 11.517, 6.086], [5.374, 18.095, 6.086], [7.376, 2.885, 6.134], [3.579, 9.463, 6.134], [7.376, 16.04, 6.134], [3.218, 6.413, 6.392], [7.016, 12.99, 6.392], [10.813, 19.568, 6.392], [1.299, 0.071, 6.286], [5.097, 6.649, 6.286], [8.894, 13.226, 6.286], [6.45, 1.471, 6.015], [2.652, 8.049, 6.015], [6.45, 14.626, 6.015], [3.501, 4.756, 5.941], [7.298, 11.334, 5.941], [3.501, 17.911, 5.941], [6.804, 4.268, 5.5], [3.006, 10.845, 5.5], [6.804, 17.423, 5.5], [5.332, 1.457, 7.413], [9.129, 8.035, 7.413], [5.332, 14.612, 7.413], [3.554, 3.791, 7.425], [7.352, 10.368, 7.425], [3.554, 16.946, 7.425], [2.172, 1.129, 7.339], [5.97, 7.707, 7.339], [9.767, 14.284, 7.339], [1.731, 6.329, 7.454], [5.529, 12.906, 7.454], [9.326, 19.484, 7.454], [5.205, 4.229, 7.655], [9.003, 10.807, 7.655], [5.205, 17.384, 7.655], [1.021, 2.484, 7.339], [4.819, 9.061, 7.339], [8.616, 15.638, 7.339], [3.681, 2.038, 7.194], [7.478, 8.616, 7.194], [3.681, 15.193, 7.194], [6.004, 5.059, 8.875], [9.802, 11.636, 8.875], [6.004, 18.214, 8.875], [7.807, 2.671, 8.875], [4.01, 9.248, 8.875], [7.807, 15.826, 8.875], [1.379, 5.426, 8.875], [5.176, 12.003, 8.875], [8.974, 18.581, 8.875], [2.391, 0.204, 8.875], [6.189, 6.781, 8.875], [9.986, 13.359, 8.875], [6.223, 1.969, 8.875], [2.426, 8.546, 8.875], [6.223, 15.124, 8.875], [2.779, 4.405, 8.875], [6.576, 10.982, 8.875], [10.374, 17.56, 8.875], [7.595, 4.385, 8.875], [3.798, 10.962, 8.875], [7.595, 17.54, 8.875], [5.33, 1.491, 10.245], [1.559, 8.071, 10.264], [5.353, 14.657, 10.268], [3.61, 3.92, 10.353], [7.438, 10.499, 10.352], [3.632, 17.068, 10.344], [2.41, 1.184, 10.354], [6.228, 7.764, 10.35], [10.017, 14.347, 10.33], [1.421, 6.331, 10.37], [5.261, 12.915, 10.372], [9.024, 19.491, 10.353], [5.188, 4.672, 10.376], [9.01, 11.243, 10.383], [5.188, 17.849, 10.38], [1.022, 2.212, 10.308], [4.841, 8.787, 10.314], [8.62, 15.357, 10.308], [3.774, 2.195, 10.232], [7.599, 8.773, 10.243], [3.793, 15.346, 10.208], [5.994, 5.178, 11.811], [2.312, 11.72, 11.781], [6.053, 18.322, 11.799], [7.712, 2.715, 11.674], [3.98, 9.295, 11.727], [7.74, 15.87, 11.705], [1.497, 5.448, 11.904], [5.342, 11.995, 11.88], [9.117, 18.56, 11.854], [2.351, 0.332, 11.849], [6.18, 6.905, 11.836], [10.006, 13.456, 11.792], [6.104, 2.215, 11.518], [2.37, 8.784, 11.528], [6.097, 15.414, 11.547], [2.79, 4.249, 11.871], [6.691, 10.844, 11.904], [10.434, 17.375, 11.872], [7.618, 4.431, 12.073], [3.898, 11.006, 11.956], [7.648, 17.592, 11.965], [5.949, 1.528, 13.064], [2.231, 8.112, 13.074], [6.01, 14.72, 13.103], [3.731, 4.027, 13.456], [7.682, 10.569, 13.479], [3.759, 17.114, 13.469], [1.431, 0.498, 13.39], [5.241, 7.008, 13.39], [9.086, 13.597, 13.301], [1.625, 6.542, 13.2], [5.458, 13.092, 13.208], [9.347, 19.638, 13.136], [4.937, 5.266, 13.18], [8.972, 11.766, 13.276], [5.047, 18.368, 13.258], [7.833, 1.797, 13.167], [4.055, 8.335, 13.238], [7.844, 14.8, 13.093], [4.768, 2.558, 13.832], [8.625, 9.094, 13.878], [4.736, 15.659, 13.869], [13.18, 3.213, 15.57], [8.065, 3.728, 14.322], [11.847, 5.593, 15.966], [9.313, 9.308, 15.815], [15.279, 7.267, 14.366], [11.902, 9.645, 15.352], [9.352, 14.128, 15.636], [13.77, 12.065, 14.778], [11.538, 13.836, 14.594], [9.598, 18.587, 14.768], [15.35, 16.541, 15.764], [13.746, 18.351, 15.0], [11.329, 1.324, 15.075], [6.579, 0.941, 16.013], [9.105, 0.998, 15.757], [10.202, 3.777, 15.505], [9.286, 5.998, 15.889], [14.43, 5.354, 15.891], [13.318, 7.536, 15.627], [10.068, 11.644, 15.127], [14.314, 9.971, 15.843], [12.049, 11.944, 16.425], [10.253, 16.544, 15.736], [14.46, 14.266, 15.968], [12.757, 16.094, 15.83], [15.508, 19.024, 16.415], [7.891, 1.066, 17.988], [10.1, 2.719, 17.708], [13.144, 3.927, 17.897], [10.515, 7.508, 17.496], [8.114, 5.396, 17.967], [13.111, 8.664, 17.757], [10.006, 12.206, 17.656], [8.325, 10.116, 17.935], [13.527, 13.226, 17.926], [11.298, 16.633, 17.918], [16.267, 14.476, 17.924], [13.699, 17.839, 17.692], [17.384, 19.076, 17.799], [12.394, 1.611, 17.539], [7.873, 3.163, 16.619], [10.577, 5.056, 17.948], [7.787, 7.729, 17.068], [13.251, 6.32, 17.945], [10.927, 9.932, 17.772], [15.424, 12.144, 16.57], [13.529, 10.926, 18.036], [11.376, 14.298, 17.212], [16.282, 16.971, 17.974], [13.84, 15.535, 17.978], [11.698, 18.597, 16.357], [10.297, 0.378, 18.031], [14.209, 2.614, 19.912], [9.243, 4.132, 19.912], [11.872, 5.65, 19.912], [9.535, 8.685, 19.912], [14.501, 7.167, 19.912], [12.164, 10.203, 19.912], [9.827, 13.239, 19.912], [14.793, 11.721, 19.912], [12.456, 14.757, 19.912], [10.119, 17.793, 19.912], [15.085, 16.275, 19.912], [12.748, 19.31, 19.912], [11.58, 1.096, 19.912], [6.468, 0.337, 19.912], [9.097, 1.855, 19.912], [11.726, 3.373, 19.912], [9.389, 6.408, 19.912], [14.355, 4.89, 19.912], [12.018, 7.926, 19.912], [9.681, 10.962, 19.912], [14.647, 9.444, 19.912], [12.31, 12.48, 19.912], [9.973, 15.516, 19.912], [14.939, 13.998, 19.912], [12.602, 17.034, 19.912], [15.231, 18.552, 19.912], [7.782, 1.096, 21.968], [10.412, 2.614, 21.968], [13.04, 4.132, 21.968], [10.704, 7.167, 21.968], [8.074, 5.65, 21.968], [13.333, 8.685, 21.968], [10.996, 11.721, 21.968], [8.367, 10.203, 21.968], [13.625, 13.239, 21.968], [11.288, 16.275, 21.968], [16.254, 14.757, 21.968], [13.917, 17.793, 21.968], [16.546, 19.31, 21.968], [12.894, 1.855, 21.968], [7.928, 3.373, 21.968], [10.558, 4.89, 21.968], [8.22, 7.926, 21.968], [13.186, 6.408, 21.968], [10.85, 9.444, 21.968], [16.108, 12.48, 21.968], [13.479, 10.962, 21.968], [11.142, 13.998, 21.968], [16.4, 17.034, 21.968], [13.771, 15.516, 21.968], [11.434, 18.552, 21.968], [10.265, 0.337, 21.968]]}, "notes_on_the_results": {"warnings": ["The first layer's atoms have moved sideways against one another by 0.9 Å in rms, so that layer has turned or rearranged under the rest of the film, and the results are for that structure. In PET-MAD this placing takes 1.59 J/m² to part, against a median of 1.20 for all 16.", "Relaxed from where they part, the two sides would give 1.76 J/m². The work to part is less, since a side lies lower when it's relaxed as it was first made.", "In every placing that PET-MAD tried, some atom left its layer, so this interface is not abrupt."]}, "run_times": ["search of a film's placings with PET-MAD (230 atoms): 483 s on 16 vCPUs (Intel Xeon).", "r²SCAN+rVV10 relaxation of a slab (230 atoms): 1,520 s on 60 vCPUs (AMD EPYC).", "r²SCAN+rVV10 relaxation of a slab, 6 runs (104 to 126 atoms): 181 to 3,819 s each on 16 vCPUs (AMD EPYC, Intel Xeon).", "r²SCAN+rVV10 levels of a slab (230 atoms): 192 s on 60 vCPUs (AMD EPYC)."]}